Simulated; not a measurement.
{"about": "The threshold displacement energy is the least kinetic energy that one atom of a crystal has to be given for a defect to be left behind. It decides which ions and electrons damage the crystal in plasma etching, ion implantation and electron microscopy, and it depends strongly on the direction of the kick.", "case": "Al, bonded to 4 N, in AlN (wurtzite structure), kicked in one direction (about 3° off the line of one of its bonds, away from that neighbour, 67° from pointing at a bonded neighbour)", "series": ["Displacing Al, bonded to 4 N, in AlN (wurtzite structure), as the kick's direction (indexed in hexagonal axes) changes", "Displacing an atom A, bonded to 4 X, in crystals AX of the wurtzite structure, with the kick's direction fixed (about 3° off the line of one of its bonds, away from that neighbour, 67° from pointing at a bonded neighbour), as the crystal changes"], "method": "Born–Oppenheimer molecular dynamics in r²SCAN, in VASP (plane waves to 400 eV, the PAW files Al_GW, N_GW_new, the Γ point alone, no spin, and Gaussian smearing of 0.1 eV), in a cell of 192 atoms at the lattice constants of r²SCAN. One atom of the relaxed crystal is given the kick, and our own velocity Verlet integrator moves the atoms on VASP's forces. Friction on the half of the atoms that lie farthest from the kick stands in for the rest of the crystal. A trajectory ends once every atom is back on a site of its own element, though not necessarily its first one, or once the damage has stopped changing. What is left is then relaxed, and counts as damage if an atom is still out of place and the cell lies over 0.5 eV above the perfect one. The kick is raised in strides of 20%, or more while no atom gets far, and the first stride that leaves damage is halved. Where an atom first went over 1.8 bonds and came back, at under two thirds of the threshold, the kicks 9.5% on either side are tried too.", "limits": "The nuclei are classical and start at rest, with no thermal or zero-point motion, which would blur the threshold. The electrons stay in their lowest state without spin, so excited states and doping play no part. The cell as a whole is neutral, though a vacancy and an interstitial in it can take opposite charges. Damage counts as lasting if it's still there at the end, however small the barrier to its healing, so much of it may not survive at room temperature. A stronger kick doesn't always leave more damage, and a narrow window of damage can be missed between the kicks that were tried, or below them.", "tests_of_the_method": "The cell's size, the friction and the rules for ending a trajectory were tested without DFT, on 180 thresholds in eight classical models of Si, diamond, SiC, GaN, CdTe, quartz and MgO, against longer runs in cells of about 4,000 atoms with no friction, and with the damage relaxed in both. Of the thresholds for any damage, 60% were the same and 86% within 20%, but 8% differed by over a factor of 1.5, and those for a vacancy and an interstitial did about as well. In the same models a search in steps of 9.5% found a lower window of damage in a tenth of the cases, a median 30% lower. The PAW files' errors at short range are from two free atoms' energy in r²SCAN, in VASP at 400 eV, less that with all electrons, in PySCF. Of 24 relaxed vacancy–interstitial pairs that were drawn at random (in Al2O3, AlN, GaAs, Ge, MgO, Si3N4, SiC, SiGe, SiO2), and run for 0.5 ps at about 250 K, 24 lasted. ", "lab_check": "In tetrahedral semiconductors this method passed its check against measurements. It sets r²SCAN's least threshold for a vacancy and an interstitial, over 10 to 16 directions, against one study's least threshold for each atom, as measured by irradiation with electrons: Si in Si, 10.4 against 12.9 eV (−19%, Loferski and Rappaport, Phys. Rev. 111, 432 (1958)); Ge in Ge, 9.52 against 14.5 eV (−34%, Loferski and Rappaport, Phys. Rev. 111, 432 (1958)); C in diamond, 31.1 against 35 eV (−11%, Phys. Rev. B 14, 3690 (1976)); C in SiC (3C), 18 against 21 eV (−14%, Limoge, C. R. Physique 9, 370 (2008)); As in GaAs, 10.4 against 10 eV (+4%, Barry et al., IEEE Trans. Nucl. Sci. 37, 1726 (1990)); P in InP, 10.4 against 8 eV (+30%, Massarani and Bourgoin, Phys. Rev. B 34, 2470 (1986)); Ga in GaN, 23.7 against 19 eV (+25%, IEEE Trans. Nucl. Sci. (2002)). The median error is 19%, against a pass mark of 25%. Of the 13 pairs whose measured values differ by a factor of 1.5 or more, 11 are in the right order, against a mark of 80%, and the error in their log ratios is 32% of those ratios' size, against a mark of 50%. Our rule for an empty site was changed after InP's first results had been seen. That is 7 of the 14 atoms that were planned, and the rest were left out for their cost and their little use in chips. Indium in InP wasn't among them, as its two measurements disagree (3 to 4 eV, and 6.7), but our 10.4 eV is at least 55% over both, and with 6.7 the pairs' order would just miss its mark. Our damage may be among any element and has to last only a picosecond or less, whereas a measurement is put down to one element, and sees only defects that last far longer.", "crystal_in_r²SCAN": {"name": "AlN (wurtzite structure)", "axes_in_which_directions_are_indexed_Å": {"a": [3.103, 0.0, 0.0], "b": [-1.552, 2.687, 0.0], "c": [0.0, 0.0, 4.976]}, "volume_per_atom_Å³": 10.37, "masses_Da": {"Al": 26.98, "N": 14.01}, "shortest_distance_between_the_supercell's_images_Å": 13.6, "the_struck_atom's_bonds_Å": {"N": [1.89, 1.89, 1.89, 1.9]}, "the_struck_atom's_Bader_charge": 2.4, "mean_Bader_charges": {"Al": 2.4, "N": -2.4}}, "direction": {"name": "about 3° off the line of one of its bonds, away from that neighbour, 67° from pointing at a bonded neighbour", "unit_vector": [0.799, 0.518, 0.305], "atoms_near_its_line": [{"element": "N", "ahead_Å": 0.58, "aside_Å": 1.81}, {"element": "N", "ahead_Å": 0.6, "aside_Å": 1.79}, {"element": "N", "ahead_Å": 0.75, "aside_Å": 1.73}, {"element": "Al", "ahead_Å": 2.48, "aside_Å": 1.87}, {"element": "Al", "ahead_Å": 2.63, "aside_Å": 1.65}, {"element": "N", "ahead_Å": 3.21, "aside_Å": 1.71}, {"element": "N", "ahead_Å": 3.23, "aside_Å": 1.66}, {"element": "Al", "ahead_Å": 4.17, "aside_Å": 1.29}]}, "threshold_displacement_energy_in_r²SCAN": {"for_any_lasting_damage": {"eV": 28.4, "between_eV": [27.1, 29.7]}, "for_a_vacancy_and_an_interstitial": {"eV": 28.4, "between_eV": [27.1, 29.7]}, "about": "Each is the middle of the two kicks that it lies between. The second needs an empty site: one that is left over when as many sites as possible are each given an atom of their own, within 0.8 of their shortest bond, or 0.65 for an atom of another element that has a nearer site. The second is usually sought up to three times the first, or 153 eV. The first also counts switched bonds and swapped atoms, if they cost over 0.5 eV. Either counts damage among any of the crystal's elements, and not only the struck one."}, "kicks_tried_in_r²SCAN": [{"kick_eV": 11.9, "outcome": "no damage: the crystal healed", "farthest_move_of_the_struck_atom_Å": 2.08, "most_kinetic_energy_of_another_atom_eV": 3.2, "fs": 143, "steps": 58, "drift_in_energy_as_percent_of_the_kick": 1.5}, {"kick_eV": 14.3, "outcome": "no damage: the crystal healed", "farthest_move_of_the_struck_atom_Å": 2.27, "most_kinetic_energy_of_another_atom_eV": 3.4, "fs": 159, "steps": 66, "drift_in_energy_as_percent_of_the_kick": 0.7}, {"kick_eV": 17.2, "outcome": "no damage: the crystal healed", "farthest_move_of_the_struck_atom_Å": 2.47, "most_kinetic_energy_of_another_atom_eV": 3.6, "fs": 160, "steps": 70, "drift_in_energy_as_percent_of_the_kick": 0.7}, {"kick_eV": 20.6, "outcome": "no damage: the crystal healed", "farthest_move_of_the_struck_atom_Å": 2.67, "most_kinetic_energy_of_another_atom_eV": 3.9, "fs": 160, "steps": 74, "drift_in_energy_as_percent_of_the_kick": 0.6}, {"kick_eV": 24.8, "outcome": "no damage: the crystal healed", "farthest_move_of_the_struck_atom_Å": 2.91, "most_kinetic_energy_of_another_atom_eV": 4.7, "fs": 172, "steps": 90, "drift_in_energy_as_percent_of_the_kick": 0.6}, {"kick_eV": 27.1, "outcome": "no damage: the crystal healed", "farthest_move_of_the_struck_atom_Å": 3.06, "most_kinetic_energy_of_another_atom_eV": 2.7, "fs": 157, "steps": 76, "drift_in_energy_as_percent_of_the_kick": 0.0}, {"kick_eV": 29.7, "outcome": "damage (empty sites: 1 Al; atoms between sites or sharing one: 2 Al)", "farthest_move_of_the_struck_atom_Å": 4.01, "most_kinetic_energy_of_another_atom_eV": 3.4, "stored_energy_eV": 11.58, "fs": 356, "steps": 129, "drift_in_energy_as_percent_of_the_kick": 0.2}], "course_of_the_weakest_damaging_kick_in_r²SCAN": {"kick_eV": 29.7, "columns": ["fs", "the struck atom's distance from its site, Å", "its kinetic energy, eV", "the cell's potential energy, eV"], "rows": [[3.86, 0.56, 27.6, 2.09], [5.42, 0.77, 26.27, 3.36], [7.02, 0.99, 24.83, 4.68], [11.18, 1.52, 20.3, 8.37], [16.74, 2.13, 14.12, 11.61], [24.63, 2.79, 6.13, 17.44], [37.07, 3.21, 0.69, 18.83], [54.05, 3.33, 0.03, 21.65], [81.15, 3.41, 0.73, 22.39], [120.1, 3.71, 0.06, 21.2], [180.5, 3.88, 0.15, 18.57], [271.73, 3.99, 0.08, 17.12]], "highest_potential_energy": {"eV": 22.97, "as_percent_of_the_kick": 77, "fs": 60.6, "the_struck_atom's_distance_from_its_site_Å": 3.34}, "most_kinetic_energy_of_another_atom": {"element": "Al", "eV": 3.39, "fs": 34.8}, "closest_approaches_Å": {"Al–Al": 1.82, "Al–N": 1.59, "N–N": 2.59}, "error_of_the_PAW_files_for_two_free_atoms_that_close_as_percent_of_the_kick": {"Al–N": 0.0}}, "what_it_leaves_in_r²SCAN": {"kick_eV": 29.7, "the_struck_atom_ends": "between sites, 3.8 Å from its start", "empty_sites": [{"element": "Al", "from_the_struck_atom's_site_Å": 0.0}], "atoms_out_of_place": 2, "those_atoms": [{"atom": "the struck Al (number 0)", "moved_Å": 3.82, "nearest_site": "Al", "from_that_site_Å": 0.94, "from_the_nearest_empty_site_or_its_periodic_image_Å": 3.82, "neighbours_Å": [["N", 1.77], ["N", 1.86], ["N", 1.89], ["N", 1.98], ["Al", 2.45], ["Al", 2.51], ["Al", 2.58], ["Al", 2.59]]}, {"atom": "another Al (number 25)", "moved_Å": 1.73, "nearest_site": "Al", "from_that_site_Å": 1.73, "from_the_nearest_empty_site_or_its_periodic_image_Å": 5.62, "neighbours_Å": [["N", 1.81], ["N", 2.03], ["N", 2.03], ["N", 2.08], ["N", 2.15], ["Al", 2.39], ["Al", 2.41], ["Al", 2.45]]}], "atoms_that_took_a_like_atom's_site": 0, "stored_energy_eV": 11.58, "stored_as_percent_of_the_kick": 39}, "energies_by_method": {"about": "Single points in VASP, without spin, on the r²SCAN structures from the kick of 29.7 eV, each less the perfect cell's energy in the same method. They show how far the methods agree on the energies behind the threshold, and aren't thresholds themselves.", "potential_energy_of_its_highest_frame": {"r²SCAN": {"eV": 22.97}, "PBEsol": {"eV": 21.74, "percent_over_r²SCAN": -5.3}, "RPBE": {"eV": 22.26, "percent_over_r²SCAN": -3.1}, "HSE06": {"eV": 22.82, "percent_over_r²SCAN": -0.6}, "with_other_settings": {"r²SCAN on four k-points": {"eV": 22.96, "percent_over_r²SCAN": 0.0}, "r²SCAN at 900 eV, with the PAW files Al_GW, N_h_GW": {"eV": 23.02, "percent_over_r²SCAN": 0.2}}, "the_methods_agree_on_its_sign": true}, "energy_stored_in_the_relaxed_damage": {"r²SCAN": {"eV": 11.58}, "PBEsol": {"eV": 11.05, "percent_over_r²SCAN": -4.6}, "RPBE": {"eV": 11.32, "percent_over_r²SCAN": -2.3}, "HSE06": {"eV": 11.48, "percent_over_r²SCAN": -0.9}, "with_other_settings": {"r²SCAN on four k-points": {"eV": 11.58, "percent_over_r²SCAN": 0.0}, "r²SCAN at 900 eV, with the PAW files Al_GW, N_h_GW": {"eV": 11.62, "percent_over_r²SCAN": 0.3}}, "the_methods_agree_on_its_sign": true}, "spin": "In r²SCAN, a start from parallel moments on the atoms around the damage finds no lower state with spin."}, "projectiles_from_r²SCAN's_threshold_for_any_damage": {"about": "The least energy with which each could hand a free atom of this element 28.4 eV, in one head-on collision. These aren't a real ion's thresholds: it loses energy on its way in and pushes on several atoms at once, but in a compound can hand on more by way of another element's atom.", "ions_eV": {"H": 205.0, "He": 63.1, "B": 34.8, "F": 29.3, "Ar": 29.5, "As": 36.5, "Xe": 50.2}, "electron_keV": 275.0}, "structures": {"about": "Lengths are in Å, positions are Cartesian, and atoms are counted from 0.", "primitive_cell": {"symbols": ["Al", "Al", "N", "N"], "cell": [[3.1032, 0.0, 0.0], [-1.5516, 2.6875, 0.0], [0.0, 0.0, 4.9755]], "positions": [[0.0, 1.7916, 4.9638], [1.5516, 0.8958, 2.4761], [0.0, 1.7916, 1.8864], [1.5516, 0.8958, 4.3742]]}, "struck_atom_of_the_primitive_cell": 0, "supercell_in_primitive_vectors": [[3, 3, -2], [-3, -3, -2], [1, 5, 0]], "struck_atom_of_the_supercell": {"number": 0, "starts_at": [-3.103, -3.583, -4.987]}, "supercell_after_the_kick_of_29.7_eV": {"symbols": ["Al", "Al", "N", "N", "Al", "Al", "N", "N", "Al", "Al", "N", "N", "Al", "Al", "N", "N", "Al", "Al", "N", "N", "Al", "Al", "N", "N", "Al", "Al", "N", "N", "Al", "Al", "N", "N", "Al", "Al", "N", "N", "Al", "Al", "N", "N", "Al", "Al", "N", "N", "Al", "Al", "N", "N", "Al", "Al", "N", "N", "Al", "Al", "N", "N", "Al", "Al", "N", "N", "Al", "Al", "N", "N", "Al", "Al", "N", "N", "Al", "Al", "N", "N", "Al", "Al", "N", "N", "Al", "Al", "N", "N", "Al", "Al", "N", "N", "Al", "Al", "N", "N", "Al", "Al", "N", "N", "Al", "Al", "N", "N", "Al", "Al", "N", "N", "Al", "Al", "N", "N", "Al", "Al", "N", "N", "Al", "Al", "N", "N", "Al", "Al", "N", "N", "Al", "Al", "N", "N", "Al", "Al", "N", "N", "Al", "Al", "N", "N", "Al", "Al", "N", "N", "Al", "Al", "N", "N", "Al", "Al", "N", "N", "Al", "Al", "N", "N", "Al", "Al", "N", "N", "Al", "Al", "N", "N", "Al", "Al", "N", "N", "Al", "Al", "N", "N", "Al", "Al", "N", "N", "Al", "Al", "N", "N", "Al", "Al", "N", "N", "Al", "Al", "N", "N", "Al", "Al", "N", "N", "Al", "Al", "N", "N", "Al", "Al", "N", "N", "Al", "Al", "N", "N"], "cell": [[4.6548, 8.0624, -9.9511], [-4.6548, -8.0624, -9.9511], [-4.6548, 13.4373, 0.0]], "positions": [[-0.02, -1.96, -3.43], [-1.59, -4.51, -7.46], [-3.11, -3.59, -8.08], [-1.44, -4.64, -5.68], [-4.65, -0.92, -4.99], [-3.12, -1.82, -7.4], [-4.66, -0.9, -8.08], [-3.12, -1.61, -5.61], [-6.23, 1.79, -4.97], [-4.66, 0.87, -7.47], [-6.21, 1.79, -8.06], [-4.7, 0.92, -5.58], [-7.77, 4.48, -4.96], [-6.18, 3.57, -7.42], [-7.74, 4.48, -7.98], [-6.21, 3.58, -5.54], [-1.56, -0.91, -9.94], [0.0, -1.78, -12.44], [-1.56, -0.9, -13.03], [0.0, -1.8, -10.53], [-1.65, -0.83, -5.08], [-0.01, -1.82, -7.46], [-1.54, -0.91, -8.03], [0.01, -1.81, -5.4], [-1.64, -0.95, 0.16], [-0.02, -0.31, -1.61], [-1.44, -0.82, -3.05], [0.0, -1.71, -0.46], [-3.11, 1.78, -9.96], [-1.55, 0.9, -12.44], [-3.11, 1.8, -13.03], [-1.56, 0.87, -10.53], [-3.16, 1.81, -5.05], [-1.56, 0.9, -7.48], [-3.11, 1.79, -8.06], [-1.54, 0.96, -5.56], [-3.09, 1.78, -0.03], [-1.68, 1.04, -2.68], [-3.2, 1.85, -3.14], [-1.44, 0.81, -0.72], [-4.66, 4.47, -4.98], [-3.11, 3.59, -7.48], [-4.67, 4.48, -8.07], [-3.11, 3.6, -5.59], [-4.64, 4.47, -0.01], [-3.12, 3.62, -2.51], [-4.67, 4.49, -3.08], [-3.08, 3.56, -0.62], [-6.23, 7.16, -4.98], [-4.69, 6.27, -7.46], [-6.25, 7.13, -8.14], [-4.65, 6.23, -5.57], [-0.01, 1.78, -9.96], [1.54, 0.9, -12.43], [-0.01, 1.78, -13.0], [1.56, 0.89, -10.52], [0.01, 1.84, -5.05], [1.56, 0.91, -7.5], [0.0, 1.79, -8.05], [1.58, 0.94, -5.58], [0.01, 1.85, 0.03], [1.68, 1.03, -2.68], [0.01, 1.78, -3.11], [1.45, 0.79, -0.74], [0.0, 1.83, 4.99], [1.55, 0.91, 2.53], [0.01, 1.77, 1.87], [1.53, 0.87, 4.4], [-1.56, 4.47, -9.96], [0.01, 3.6, -12.47], [-1.57, 4.49, -13.03], [-0.06, 3.55, -10.53], [-1.55, 4.48, -5.01], [0.01, 3.6, -7.53], [-1.57, 4.48, -8.07], [0.01, 3.61, -5.61], [-1.55, 4.49, -0.01], [0.0, 3.61, -2.5], [-1.55, 4.47, -3.11], [0.0, 3.58, -0.62], [-3.12, 7.16, -9.97], [-1.53, 6.27, -12.45], [-3.08, 7.18, -13.04], [-1.56, 6.27, -10.55], [-3.11, 7.14, -5.0], [-1.57, 6.27, -7.48], [-3.13, 7.15, -8.08], [-1.55, 6.27, -5.58], [-3.1, 7.17, -0.02], [-1.55, 6.27, -2.51], [-3.1, 7.15, -3.1], [-1.55, 6.27, -0.62], [-4.66, 9.85, -9.95], [-3.11, 8.96, -12.44], [-4.65, 9.87, -13.04], [-3.11, 8.95, -10.54], [-4.67, 9.63, -5.12], [-3.09, 8.94, -7.5], [-4.65, 9.85, -8.06], [-3.03, 8.93, -5.61], [-4.64, 9.87, -0.02], [-3.09, 8.93, -2.51], [-4.64, 9.72, -3.2], [-3.09, 8.97, -0.62], [1.55, 4.47, -10.17], [3.08, 3.56, -12.46], [1.56, 4.5, -12.63], [3.18, 3.56, -10.53], [1.56, 4.49, -5.0], [3.1, 3.61, -7.53], [1.55, 4.49, -8.14], [3.11, 3.62, -5.62], [1.55, 4.49, 0.01], [3.12, 3.63, -2.51], [1.55, 4.48, -3.1], [3.09, 3.56, -0.62], [-0.03, 7.17, -9.95], [1.56, 6.27, -12.43], [0.02, 7.19, -13.03], [1.54, 6.34, -10.51], [0.0, 7.17, -4.99], [1.52, 6.25, -7.46], [-0.02, 7.17, -8.05], [1.54, 6.27, -5.57], [0.0, 7.16, -0.01], [1.55, 6.28, -2.5], [0.0, 7.17, -3.1], [1.55, 6.26, -0.61], [-1.55, 9.86, -9.96], [-0.04, 8.96, -12.45], [-1.58, 9.86, -13.02], [0.01, 8.97, -10.56], [-1.53, 9.85, -5.0], [0.02, 8.96, -7.47], [-1.54, 9.85, -8.07], [0.02, 8.97, -5.58], [-1.54, 9.83, 0.0], [0.0, 8.96, -2.5], [-1.56, 9.87, -3.09], [0.0, 8.95, -0.61], [-3.11, 12.54, -9.94], [-1.57, 11.66, -12.44], [-3.11, 12.54, -13.01], [-1.55, 11.65, -10.53], [-3.03, 12.6, -5.09], [-1.53, 11.63, -7.49], [-3.11, 12.53, -8.01], [-1.54, 11.65, -5.58], [-3.01, 12.48, 0.15], [-1.57, 11.64, -2.48], [-3.19, 12.6, -3.08], [-1.55, 11.64, -0.59], [3.1, 7.16, -4.97], [4.66, 6.27, -7.43], [3.09, 7.18, -7.97], [4.65, 6.27, -5.55], [1.58, 9.87, -4.97], [3.12, 8.98, -7.4], [1.59, 9.84, -8.09], [3.1, 8.93, -5.53], [0.01, 12.55, -4.99], [1.58, 11.65, -7.46], [0.02, 12.53, -8.07], [1.52, 11.65, -5.57], [0.01, 12.54, 0.0], [1.55, 11.65, -2.5], [-0.04, 12.55, -3.09], [1.53, 11.64, -0.6], [-1.53, 15.23, -9.96], [-0.01, 14.34, -12.45], [-1.56, 15.2, -13.02], [0.02, 14.32, -10.55], [-1.49, 15.28, -5.06], [0.02, 14.33, -7.49], [-1.54, 15.23, -8.06], [0.02, 14.33, -5.59], [-1.56, 15.21, -0.04], [0.04, 14.34, -2.52], [-1.46, 15.29, -3.15], [-0.02, 14.32, -0.63], [3.13, 12.53, -4.99], [4.67, 11.66, -7.39], [3.11, 12.55, -8.09], [4.48, 11.54, -5.61], [1.57, 15.23, -4.99], [3.11, 14.33, -7.47], [1.56, 15.24, -8.07], [3.09, 14.34, -5.58], [0.0, 17.93, -4.99], [1.55, 17.02, -7.47], [0.02, 17.94, -8.07], [1.54, 17.02, -5.57]]}}, "run_times": ["r²SCAN relaxation of the crystal's own cell in VASP (4 atoms): 152 s on 16 vCPUs (AMD EPYC).", "r²SCAN relaxation in VASP (192 atoms): 299 s on 32 vCPUs (Intel Xeon).", "a leg of a r²SCAN trajectory in VASP, 13 runs (192 atoms): 339 to 3,702 s each on 32 vCPUs (AMD EPYC, Intel Xeon).", "r²SCAN relaxation after a trajectory, in VASP (192 atoms): 656 s on 32 vCPUs (AMD EPYC).", "single points in VASP (r²SCAN, PBEsol, RPBE), 3 runs (192 atoms): 169 to 224 s each on 32 vCPUs (AMD EPYC, Intel Xeon).", "single point in VASP (r²SCAN), 7 runs (192 atoms): 175 to 856 s each on 32 vCPUs (AMD EPYC).", "single points in VASP (r²SCAN, HSE06), 3 runs (192 atoms): 674 to 929 s each on 32 vCPUs (AMD EPYC).", "r²SCAN single point in VASP, with Bader's charges by critic2 (192 atoms): 220 s on 32 vCPUs (AMD EPYC)."]}